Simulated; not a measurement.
{"series": "A molecule breaks one of a surface atom's bonds (the etchant: HF; the surface: β-Si₃N₄(0001) with 6.0 OH and 6.0 NH per nm²; the site: 1; the bond: to *N (a back bond); the atom's end groups: (OH); the atom's bonds to the solid: 3)", "what_changes": "the proton's relay", "about": "These values are gathered from the members' own records, and the series may have further members that aren't given here. A pair of members is compared in the methods that have both. The methods disagree on it if two put it in opposite orders, each by more than any stated margin, and it's otherwise too close to tell if one is within that margin. Signs are counted likewise. A percentage is null where the mean size is within the margin. Agreement between methods doesn't show that they're right.", "quantities": [{"quantity": "the barrier from the lowest earlier minimum on the surface to the saddle, in eV", "methods_and_checks": ["Plane-wave PAW DFT on slabs in VASP 6.6.1, with no zero-point terms. A learned potential proposed the structures, r²SCAN+rVV10 converged them, and any other method is a single point on those. Where 17 saddles from the same search were set against experiments, mostly for small molecules on silicon and metals, r²SCAN+rVV10's energy from the gas was off by 0.38 eV on average (70% of their mean size), and too low in 16. Against seven measured activation energies of eliminations from silanes, halodisilanes and germanes in the gas, r²SCAN+rVV10 with zero-point terms was off by 0.18 eV on average (8%), and missed our mark on the changes between like reactions (0.28 eV off, or about 100% of their mean size). On those molecules ωB97M-V (7%) and CCSD(T) (5%) met our marks. The highest step of one atom's removal didn't predict the measured activation energies of eight whole etches of Si and SiO₂, and missed our mark. Three of those, all by halogens or their atoms, had a stage for which no path to a stable product was found, and the other five were off by 0.8 eV on average (about 80%). These checks, and any counts of repeated searches, are from calculations in our DFT code, another code. The quickest 26 of 28 steps that were searched afresh in both codes had the same sort of outcome, though in one a search found only a part of the path. Their r²SCAN+rVV10 barriers and other energies differed by a mean 0.018 eV (under 2%), and by at most 0.05 eV but for two reaction energies (0.13 and 0.28 eV), whose searches probably found different products. The other 2 weren't compared. RPBE has no dispersion term, so can put a state that dispersion binds, as it does a large adsorbed molecule, far too high. The methods' agreement is therefore also counted without it. A value “on a cluster” is a hybrid's on the slab, corrected to the named method on a cluster that is cut from it, and so isn't independent of that hybrid's."], "members": [{"member": "HF", "note": "Its own record lists a doubt. Its saddle is very loose, or another motion's.", "r²SCAN+rVV10": 1.31, "CCSD(T) on a cluster": 1.34, "HSE06-D3(BJ)": 1.37, "rev-vdW-DF2": 1.19, "RPBE": 1.29, "ωB97M-V on a cluster": 1.3}, {"member": "H₂O", "note": "Only a later part of the step has a saddle."}, {"member": "NH₃", "note": "Its own record lists a doubt. Its path starts with one bond already parted, for which no saddle was located. In its adsorbed complex a proton is shared or has passed to a base.", "r²SCAN+rVV10": 1.47, "CCSD(T) on a cluster": 1.57, "HSE06-D3(BJ)": 1.57, "rev-vdW-DF2": 1.43, "RPBE": 1.68, "ωB97M-V on a cluster": 1.5}, {"member": "a group of the surface", "note": "Its own record lists a doubt.", "r²SCAN+rVV10": 1.39, "CCSD(T) on a cluster": 1.63, "HSE06-D3(BJ)": 1.53, "rev-vdW-DF2": 1.33, "RPBE": 1.49, "ωB97M-V on a cluster": 1.57}, {"member": "none", "note": "Its own record lists a doubt.", "r²SCAN+rVV10": 1.22, "CCSD(T) on a cluster": 1.36, "HSE06-D3(BJ)": 1.31, "rev-vdW-DF2": 1.17, "RPBE": 1.35, "ωB97M-V on a cluster": 1.28}], "agreement": {"margin": 0.03, "all methods but CCSD(T) on a cluster and RPBE and ωB97M-V on a cluster": {"on_each_member's_sign": {"agree": 4, "disagree": 0}, "on_each_pair's_order": {"agree": 5, "disagree": 0, "too_close_to_tell": 1}}, "all methods": {"on_each_member's_sign": {"agree": 4, "disagree": 0}, "on_each_pair's_order": {"agree": 4, "disagree": 2}}, "HSE06-D3(BJ) against r²SCAN+rVV10": {"on_each_member's_sign": {"agree": 4, "disagree": 0}, "on_each_pair's_order": {"agree": 6, "disagree": 0}, "mean_difference": 0.0975, "mean_absolute_difference_as_percent_of_the_mean_size": 7.2, "mean_absolute_difference_in_changes_between_members_as_percent_of_their_mean_size": 30.1}, "rev-vdW-DF2 against r²SCAN+rVV10": {"on_each_member's_sign": {"agree": 4, "disagree": 0}, "on_each_pair's_order": {"agree": 5, "disagree": 0, "too_close_to_tell": 1}, "mean_difference": -0.0675, "mean_absolute_difference_as_percent_of_the_mean_size": 5.0, "mean_absolute_difference_in_changes_between_members_as_percent_of_their_mean_size": 30.1}, "CCSD(T) on a cluster against r²SCAN+rVV10": {"on_each_member's_sign": {"agree": 4, "disagree": 0}, "on_each_pair's_order": {"agree": 4, "disagree": 1, "too_close_to_tell": 1}, "mean_difference": 0.128, "mean_absolute_difference_as_percent_of_the_mean_size": 9.5, "mean_absolute_difference_in_changes_between_members_as_percent_of_their_mean_size": 80.7}, "RPBE against r²SCAN+rVV10": {"on_each_member's_sign": {"agree": 4, "disagree": 0}, "on_each_pair's_order": {"agree": 5, "disagree": 1}, "mean_difference": 0.105, "mean_absolute_difference_as_percent_of_the_mean_size": 8.5, "mean_absolute_difference_in_changes_between_members_as_percent_of_their_mean_size": 86.7}, "ωB97M-V on a cluster against r²SCAN+rVV10": {"on_each_member's_sign": {"agree": 4, "disagree": 0}, "on_each_pair's_order": {"agree": 4, "disagree": 1, "too_close_to_tell": 1}, "mean_difference": 0.065, "mean_absolute_difference_as_percent_of_the_mean_size": 5.2, "mean_absolute_difference_in_changes_between_members_as_percent_of_their_mean_size": 72.3}}}, {"quantity": "the largest rise on the whole way from the reactants to the products, any desorption included, in eV", "methods_and_checks": ["Plane-wave PAW DFT on slabs in VASP 6.6.1, with no zero-point terms. A learned potential proposed the structures, r²SCAN+rVV10 converged them, and any other method is a single point on those. Where 17 saddles from the same search were set against experiments, mostly for small molecules on silicon and metals, r²SCAN+rVV10's energy from the gas was off by 0.38 eV on average (70% of their mean size), and too low in 16. Against seven measured activation energies of eliminations from silanes, halodisilanes and germanes in the gas, r²SCAN+rVV10 with zero-point terms was off by 0.18 eV on average (8%), and missed our mark on the changes between like reactions (0.28 eV off, or about 100% of their mean size). On those molecules ωB97M-V (7%) and CCSD(T) (5%) met our marks. The highest step of one atom's removal didn't predict the measured activation energies of eight whole etches of Si and SiO₂, and missed our mark. Three of those, all by halogens or their atoms, had a stage for which no path to a stable product was found, and the other five were off by 0.8 eV on average (about 80%). These checks, and any counts of repeated searches, are from calculations in our DFT code, another code. The quickest 26 of 28 steps that were searched afresh in both codes had the same sort of outcome, though in one a search found only a part of the path. Their r²SCAN+rVV10 barriers and other energies differed by a mean 0.018 eV (under 2%), and by at most 0.05 eV but for two reaction energies (0.13 and 0.28 eV), whose searches probably found different products. The other 2 weren't compared. RPBE has no dispersion term, so can put a state that dispersion binds, as it does a large adsorbed molecule, far too high. The methods' agreement is therefore also counted without it. A value “on a cluster” is a hybrid's on the slab, corrected to the named method on a cluster that is cut from it, and so isn't independent of that hybrid's."], "members": [{"member": "HF", "note": "Its own record lists a doubt. Its saddle is very loose, or another motion's.", "r²SCAN+rVV10": 1.31, "CCSD(T) on a cluster": 1.34, "HSE06-D3(BJ)": 1.37, "rev-vdW-DF2": 1.19, "RPBE": 1.29, "ωB97M-V on a cluster": 1.3}, {"member": "H₂O", "note": "Only a later part of the step has a saddle."}, {"member": "NH₃", "note": "Its own record lists a doubt. Its path starts with one bond already parted, for which no saddle was located. In its adsorbed complex a proton is shared or has passed to a base.", "r²SCAN+rVV10": 1.47, "CCSD(T) on a cluster": 1.57, "HSE06-D3(BJ)": 1.57, "rev-vdW-DF2": 1.57, "RPBE": 1.68, "ωB97M-V on a cluster": 1.5}, {"member": "a group of the surface", "note": "Its own record lists a doubt.", "r²SCAN+rVV10": 1.39, "CCSD(T) on a cluster": 1.63, "HSE06-D3(BJ)": 1.53, "rev-vdW-DF2": 1.33, "RPBE": 1.49, "ωB97M-V on a cluster": 1.57}, {"member": "none", "note": "Its own record lists a doubt.", "r²SCAN+rVV10": 1.22, "CCSD(T) on a cluster": 1.36, "HSE06-D3(BJ)": 1.31, "rev-vdW-DF2": 1.17, "RPBE": 1.35, "ωB97M-V on a cluster": 1.28}], "agreement": {"margin": 0.03, "all methods but CCSD(T) on a cluster and RPBE and ωB97M-V on a cluster": {"on_each_member's_sign": {"agree": 4, "disagree": 0}, "on_each_pair's_order": {"agree": 5, "disagree": 0, "too_close_to_tell": 1}}, "all methods": {"on_each_member's_sign": {"agree": 4, "disagree": 0}, "on_each_pair's_order": {"agree": 4, "disagree": 2}}, "HSE06-D3(BJ) against r²SCAN+rVV10": {"on_each_member's_sign": {"agree": 4, "disagree": 0}, "on_each_pair's_order": {"agree": 6, "disagree": 0}, "mean_difference": 0.0975, "mean_absolute_difference_as_percent_of_the_mean_size": 7.2, "mean_absolute_difference_in_changes_between_members_as_percent_of_their_mean_size": 30.1}, "rev-vdW-DF2 against r²SCAN+rVV10": {"on_each_member's_sign": {"agree": 4, "disagree": 0}, "on_each_pair's_order": {"agree": 5, "disagree": 0, "too_close_to_tell": 1}, "mean_difference": -0.0325, "mean_absolute_difference_as_percent_of_the_mean_size": 6.1, "mean_absolute_difference_in_changes_between_members_as_percent_of_their_mean_size": 80.7}, "CCSD(T) on a cluster against r²SCAN+rVV10": {"on_each_member's_sign": {"agree": 4, "disagree": 0}, "on_each_pair's_order": {"agree": 4, "disagree": 1, "too_close_to_tell": 1}, "mean_difference": 0.128, "mean_absolute_difference_as_percent_of_the_mean_size": 9.5, "mean_absolute_difference_in_changes_between_members_as_percent_of_their_mean_size": 80.7}, "RPBE against r²SCAN+rVV10": {"on_each_member's_sign": {"agree": 4, "disagree": 0}, "on_each_pair's_order": {"agree": 5, "disagree": 1}, "mean_difference": 0.105, "mean_absolute_difference_as_percent_of_the_mean_size": 8.5, "mean_absolute_difference_in_changes_between_members_as_percent_of_their_mean_size": 86.7}, "ωB97M-V on a cluster against r²SCAN+rVV10": {"on_each_member's_sign": {"agree": 4, "disagree": 0}, "on_each_pair's_order": {"agree": 4, "disagree": 1, "too_close_to_tell": 1}, "mean_difference": 0.065, "mean_absolute_difference_as_percent_of_the_mean_size": 5.2, "mean_absolute_difference_in_changes_between_members_as_percent_of_their_mean_size": 72.3}}}, {"quantity": "the saddle's energy from the gas, in eV", "methods_and_checks": ["Plane-wave PAW DFT on slabs in VASP 6.6.1, with no zero-point terms. A learned potential proposed the structures, r²SCAN+rVV10 converged them, and any other method is a single point on those. Where 17 saddles from the same search were set against experiments, mostly for small molecules on silicon and metals, r²SCAN+rVV10's energy from the gas was off by 0.38 eV on average (70% of their mean size), and too low in 16. Against seven measured activation energies of eliminations from silanes, halodisilanes and germanes in the gas, r²SCAN+rVV10 with zero-point terms was off by 0.18 eV on average (8%), and missed our mark on the changes between like reactions (0.28 eV off, or about 100% of their mean size). On those molecules ωB97M-V (7%) and CCSD(T) (5%) met our marks. The highest step of one atom's removal didn't predict the measured activation energies of eight whole etches of Si and SiO₂, and missed our mark. Three of those, all by halogens or their atoms, had a stage for which no path to a stable product was found, and the other five were off by 0.8 eV on average (about 80%). These checks, and any counts of repeated searches, are from calculations in our DFT code, another code. The quickest 26 of 28 steps that were searched afresh in both codes had the same sort of outcome, though in one a search found only a part of the path. Their r²SCAN+rVV10 barriers and other energies differed by a mean 0.018 eV (under 2%), and by at most 0.05 eV but for two reaction energies (0.13 and 0.28 eV), whose searches probably found different products. The other 2 weren't compared. RPBE has no dispersion term, so can put a state that dispersion binds, as it does a large adsorbed molecule, far too high. The methods' agreement is therefore also counted without it. A value “on a cluster” is a hybrid's on the slab, corrected to the named method on a cluster that is cut from it, and so isn't independent of that hybrid's."], "members": [{"member": "HF", "note": "Its own record lists a doubt. Its saddle is very loose, or another motion's.", "r²SCAN+rVV10": 0.03, "CCSD(T) on a cluster": 0.37, "HSE06-D3(BJ)": 0.28, "rev-vdW-DF2": 0.08, "RPBE": 0.82, "ωB97M-V on a cluster": 0.23}, {"member": "H₂O", "note": "Only a later part of the step has a saddle."}, {"member": "NH₃", "note": "Its own record lists a doubt. Its path starts with one bond already parted, for which no saddle was located. In its adsorbed complex a proton is shared or has passed to a base.", "r²SCAN+rVV10": -0.11, "CCSD(T) on a cluster": 0.35, "HSE06-D3(BJ)": 0.14, "rev-vdW-DF2": -0.07, "RPBE": 0.87, "ωB97M-V on a cluster": 0.16}, {"member": "a group of the surface", "note": "Its own record lists a doubt.", "r²SCAN+rVV10": 0.8, "CCSD(T) on a cluster": 1.17, "HSE06-D3(BJ)": 1.01, "rev-vdW-DF2": 0.79, "RPBE": 1.22, "ωB97M-V on a cluster": 1.07}, {"member": "none", "note": "Its own record lists a doubt.", "r²SCAN+rVV10": 0.67, "CCSD(T) on a cluster": 0.94, "HSE06-D3(BJ)": 0.84, "rev-vdW-DF2": 0.69, "RPBE": 1.12, "ωB97M-V on a cluster": 0.82}], "agreement": {"margin": 0.03, "all methods but CCSD(T) on a cluster and RPBE and ωB97M-V on a cluster": {"on_each_member's_sign": {"agree": 2, "disagree": 1, "too_close_to_tell": 1}, "on_each_pair's_order": {"agree": 6, "disagree": 0}}, "all methods": {"on_each_member's_sign": {"agree": 2, "disagree": 1, "too_close_to_tell": 1}, "on_each_pair's_order": {"agree": 5, "disagree": 1}}, "HSE06-D3(BJ) against r²SCAN+rVV10": {"on_each_member's_sign": {"agree": 2, "disagree": 1, "too_close_to_tell": 1}, "on_each_pair's_order": {"agree": 6, "disagree": 0}, "mean_difference": 0.22, "mean_absolute_difference_as_percent_of_the_mean_size": 54.7, "mean_absolute_difference_in_changes_between_members_as_percent_of_their_mean_size": 8.3}, "rev-vdW-DF2 against r²SCAN+rVV10": {"on_each_member's_sign": {"agree": 3, "disagree": 0, "too_close_to_tell": 1}, "on_each_pair's_order": {"agree": 6, "disagree": 0}, "mean_difference": 0.025, "mean_absolute_difference_as_percent_of_the_mean_size": 7.5, "mean_absolute_difference_in_changes_between_members_as_percent_of_their_mean_size": 5.9}, "CCSD(T) on a cluster against r²SCAN+rVV10": {"on_each_member's_sign": {"agree": 2, "disagree": 1, "too_close_to_tell": 1}, "on_each_pair's_order": {"agree": 5, "disagree": 0, "too_close_to_tell": 1}, "mean_difference": 0.36, "mean_absolute_difference_as_percent_of_the_mean_size": 89.4, "mean_absolute_difference_in_changes_between_members_as_percent_of_their_mean_size": 17.8}, "RPBE against r²SCAN+rVV10": {"on_each_member's_sign": {"agree": 2, "disagree": 1, "too_close_to_tell": 1}, "on_each_pair's_order": {"agree": 5, "disagree": 1}, "mean_difference": 0.66, "mean_absolute_difference_as_percent_of_the_mean_size": 164.0, "mean_absolute_difference_in_changes_between_members_as_percent_of_their_mean_size": 59.9}, "ωB97M-V on a cluster against r²SCAN+rVV10": {"on_each_member's_sign": {"agree": 2, "disagree": 1, "too_close_to_tell": 1}, "on_each_pair's_order": {"agree": 6, "disagree": 0}, "mean_difference": 0.222, "mean_absolute_difference_as_percent_of_the_mean_size": 55.3, "mean_absolute_difference_in_changes_between_members_as_percent_of_their_mean_size": 12.8}}}, {"quantity": "the adsorption energy, in eV", "methods_and_checks": ["Plane-wave PAW DFT on slabs in VASP 6.6.1, with no zero-point terms. A learned potential proposed the structures, r²SCAN+rVV10 converged them, and any other method is a single point on those. Where 17 saddles from the same search were set against experiments, mostly for small molecules on silicon and metals, r²SCAN+rVV10's energy from the gas was off by 0.38 eV on average (70% of their mean size), and too low in 16. Against seven measured activation energies of eliminations from silanes, halodisilanes and germanes in the gas, r²SCAN+rVV10 with zero-point terms was off by 0.18 eV on average (8%), and missed our mark on the changes between like reactions (0.28 eV off, or about 100% of their mean size). On those molecules ωB97M-V (7%) and CCSD(T) (5%) met our marks. The highest step of one atom's removal didn't predict the measured activation energies of eight whole etches of Si and SiO₂, and missed our mark. Three of those, all by halogens or their atoms, had a stage for which no path to a stable product was found, and the other five were off by 0.8 eV on average (about 80%). These checks, and any counts of repeated searches, are from calculations in our DFT code, another code. The quickest 26 of 28 steps that were searched afresh in both codes had the same sort of outcome, though in one a search found only a part of the path. Their r²SCAN+rVV10 barriers and other energies differed by a mean 0.018 eV (under 2%), and by at most 0.05 eV but for two reaction energies (0.13 and 0.28 eV), whose searches probably found different products. The other 2 weren't compared. RPBE has no dispersion term, so can put a state that dispersion binds, as it does a large adsorbed molecule, far too high. The methods' agreement is therefore also counted without it. A value “on a cluster” is a hybrid's on the slab, corrected to the named method on a cluster that is cut from it, and so isn't independent of that hybrid's."], "members": [{"member": "HF", "note": "Its own record lists a doubt.", "r²SCAN+rVV10": -1.28, "CCSD(T) on a cluster": -0.98, "HSE06-D3(BJ)": -1.09, "rev-vdW-DF2": -1.1, "RPBE": -0.48, "ωB97M-V on a cluster": -1.07}, {"member": "H₂O", "note": "Its own record lists a doubt. Its path starts with one bond already parted, for which no saddle was located.", "r²SCAN+rVV10": -1.31, "CCSD(T) on a cluster": -1.05, "HSE06-D3(BJ)": -1.17, "rev-vdW-DF2": -1.18, "RPBE": -0.59, "ωB97M-V on a cluster": -1.14}, {"member": "NH₃", "note": "Its own record lists a doubt. Its path starts with one bond already parted, for which no saddle was located. In its adsorbed complex a proton is shared or has passed to a base.", "r²SCAN+rVV10": -1.58, "CCSD(T) on a cluster": -1.22, "HSE06-D3(BJ)": -1.43, "rev-vdW-DF2": -1.5, "RPBE": -0.81, "ωB97M-V on a cluster": -1.34}, {"member": "a group of the surface", "note": "Its own record lists a doubt.", "r²SCAN+rVV10": -0.59, "CCSD(T) on a cluster": -0.46, "HSE06-D3(BJ)": -0.52, "rev-vdW-DF2": -0.54, "RPBE": -0.27, "ωB97M-V on a cluster": -0.5}, {"member": "none", "note": "Its own record lists a doubt.", "r²SCAN+rVV10": -0.55, "CCSD(T) on a cluster": -0.42, "HSE06-D3(BJ)": -0.47, "rev-vdW-DF2": -0.48, "RPBE": -0.23, "ωB97M-V on a cluster": -0.46}], "agreement": {"margin": 0.03, "all methods but CCSD(T) on a cluster and RPBE and ωB97M-V on a cluster": {"on_each_member's_sign": {"agree": 5, "disagree": 0}, "on_each_pair's_order": {"agree": 9, "disagree": 0, "too_close_to_tell": 1}}, "all methods": {"on_each_member's_sign": {"agree": 5, "disagree": 0}, "on_each_pair's_order": {"agree": 9, "disagree": 0, "too_close_to_tell": 1}}, "HSE06-D3(BJ) against r²SCAN+rVV10": {"on_each_member's_sign": {"agree": 5, "disagree": 0}, "on_each_pair's_order": {"agree": 9, "disagree": 0, "too_close_to_tell": 1}, "mean_difference": 0.126, "mean_absolute_difference_as_percent_of_the_mean_size": 11.9, "mean_absolute_difference_in_changes_between_members_as_percent_of_their_mean_size": 11.2}, "rev-vdW-DF2 against r²SCAN+rVV10": {"on_each_member's_sign": {"agree": 5, "disagree": 0}, "on_each_pair's_order": {"agree": 9, "disagree": 0, "too_close_to_tell": 1}, "mean_difference": 0.102, "mean_absolute_difference_as_percent_of_the_mean_size": 9.6, "mean_absolute_difference_in_changes_between_members_as_percent_of_their_mean_size": 11.5}, "CCSD(T) on a cluster against r²SCAN+rVV10": {"on_each_member's_sign": {"agree": 5, "disagree": 0}, "on_each_pair's_order": {"agree": 9, "disagree": 0, "too_close_to_tell": 1}, "mean_difference": 0.236, "mean_absolute_difference_as_percent_of_the_mean_size": 22.2, "mean_absolute_difference_in_changes_between_members_as_percent_of_their_mean_size": 22.7}, "RPBE against r²SCAN+rVV10": {"on_each_member's_sign": {"agree": 5, "disagree": 0}, "on_each_pair's_order": {"agree": 9, "disagree": 0, "too_close_to_tell": 1}, "mean_difference": 0.586, "mean_absolute_difference_as_percent_of_the_mean_size": 55.2, "mean_absolute_difference_in_changes_between_members_as_percent_of_their_mean_size": 50.7}, "ωB97M-V on a cluster against r²SCAN+rVV10": {"on_each_member's_sign": {"agree": 5, "disagree": 0}, "on_each_pair's_order": {"agree": 9, "disagree": 0, "too_close_to_tell": 1}, "mean_difference": 0.16, "mean_absolute_difference_as_percent_of_the_mean_size": 15.1, "mean_absolute_difference_in_changes_between_members_as_percent_of_their_mean_size": 15.1}}}, {"quantity": "the reaction energy, in eV", "methods_and_checks": ["Plane-wave PAW DFT on slabs in VASP 6.6.1, with no zero-point terms. A learned potential proposed the structures, r²SCAN+rVV10 converged them, and any other method is a single point on those. Where 17 saddles from the same search were set against experiments, mostly for small molecules on silicon and metals, r²SCAN+rVV10's energy from the gas was off by 0.38 eV on average (70% of their mean size), and too low in 16. Against seven measured activation energies of eliminations from silanes, halodisilanes and germanes in the gas, r²SCAN+rVV10 with zero-point terms was off by 0.18 eV on average (8%), and missed our mark on the changes between like reactions (0.28 eV off, or about 100% of their mean size). On those molecules ωB97M-V (7%) and CCSD(T) (5%) met our marks. The highest step of one atom's removal didn't predict the measured activation energies of eight whole etches of Si and SiO₂, and missed our mark. Three of those, all by halogens or their atoms, had a stage for which no path to a stable product was found, and the other five were off by 0.8 eV on average (about 80%). These checks, and any counts of repeated searches, are from calculations in our DFT code, another code. The quickest 26 of 28 steps that were searched afresh in both codes had the same sort of outcome, though in one a search found only a part of the path. Their r²SCAN+rVV10 barriers and other energies differed by a mean 0.018 eV (under 2%), and by at most 0.05 eV but for two reaction energies (0.13 and 0.28 eV), whose searches probably found different products. The other 2 weren't compared. RPBE has no dispersion term, so can put a state that dispersion binds, as it does a large adsorbed molecule, far too high. The methods' agreement is therefore also counted without it. A value “on a cluster” is a hybrid's on the slab, corrected to the named method on a cluster that is cut from it, and so isn't independent of that hybrid's. A relay comes back unchanged, so it can't change this energy. Any differences here only show which forms of the surface and the product each case's search found."], "members": [{"member": "HF", "note": "Its own record lists a doubt. It's to the lowest product found, which is at another bond or site than the path. The path's own is -0.15 eV in r²SCAN+rVV10.", "r²SCAN+rVV10": -0.37, "HSE06-D3(BJ)": -0.17, "rev-vdW-DF2": -0.22, "RPBE": 0.05}, {"member": "H₂O", "note": "Its own record lists a doubt. It's to the lowest product found, which is at another bond or site than the path. The path's own is -0.15 eV in r²SCAN+rVV10.", "r²SCAN+rVV10": -0.35, "HSE06-D3(BJ)": -0.16, "rev-vdW-DF2": -0.2, "RPBE": 0.01}, {"member": "NH₃", "note": "Its own record lists a doubt. In its adsorbed complex a proton is shared or has passed to a base. It's to the lowest product found, which is at another bond or site than the path. The path's own is -0.15 eV in r²SCAN+rVV10.", "r²SCAN+rVV10": -0.35, "HSE06-D3(BJ)": -0.16, "rev-vdW-DF2": -0.2, "RPBE": 0.01}, {"member": "a group of the surface", "note": "Its own record lists a doubt. It's to the lowest product found, which is at another bond or site than the path. The path's own is +0.05 eV in r²SCAN+rVV10.", "r²SCAN+rVV10": -0.35, "HSE06-D3(BJ)": -0.16, "rev-vdW-DF2": -0.2, "RPBE": 0.01}, {"member": "none", "note": "Its own record lists a doubt. It's to the lowest product found, which is at another bond or site than the path. The path's own is -0.15 eV in r²SCAN+rVV10.", "r²SCAN+rVV10": -0.35, "HSE06-D3(BJ)": -0.16, "rev-vdW-DF2": -0.19, "RPBE": 0.01}], "agreement": {"margin": 0.03, "all methods but RPBE": {"on_each_member's_sign": {"agree": 5, "disagree": 0}, "on_each_pair's_order": {"agree": 0, "disagree": 0, "too_close_to_tell": 10}}, "all methods": {"on_each_member's_sign": {"agree": 0, "disagree": 1, "too_close_to_tell": 4}, "on_each_pair's_order": {"agree": 0, "disagree": 0, "too_close_to_tell": 10}}, "HSE06-D3(BJ) against r²SCAN+rVV10": {"on_each_member's_sign": {"agree": 5, "disagree": 0}, "on_each_pair's_order": {"agree": 0, "disagree": 0, "too_close_to_tell": 10}, "mean_difference": 0.192, "mean_absolute_difference_as_percent_of_the_mean_size": 54.2, "mean_absolute_difference_in_changes_between_members_as_percent_of_their_mean_size": null}, "rev-vdW-DF2 against r²SCAN+rVV10": {"on_each_member's_sign": {"agree": 5, "disagree": 0}, "on_each_pair's_order": {"agree": 0, "disagree": 0, "too_close_to_tell": 10}, "mean_difference": 0.152, "mean_absolute_difference_as_percent_of_the_mean_size": 42.9, "mean_absolute_difference_in_changes_between_members_as_percent_of_their_mean_size": null}, "RPBE against r²SCAN+rVV10": {"on_each_member's_sign": {"agree": 0, "disagree": 1, "too_close_to_tell": 4}, "on_each_pair's_order": {"agree": 0, "disagree": 0, "too_close_to_tell": 10}, "mean_difference": 0.372, "mean_absolute_difference_as_percent_of_the_mean_size": 105.1, "mean_absolute_difference_in_changes_between_members_as_percent_of_their_mean_size": null}}}]}